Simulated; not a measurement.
{"formula": "ScRh4Sn6", "space_group": "I-42m", "property": "orbital make-up of the electronic states", "method": {"name": "r²SCAN, with Löwdin's projections of the states", "program": "our DFT code", "known_error": "In our tests on 61 crystals, our DFT code and VASP agreed within 0.05 eV on a centre and 1 point on a share nine times in ten, but another choice of orbitals often changes a share by 10 to 60% of itself, and typically moves a centre by 0.1 eV, or by 0.3 for an early metal's d and 0.7 for a metal's p."}, "notes": ["Our DFT code projects the states on free atoms' orbitals, made orthogonal by Löwdin's method, and our own script averages over energy, so counts and shares are approximate.", "A shell's centre is the mean energy of the middle 80% of its filled states, over all its element's atoms, and its marks are the means around their 10% and 90% points. Its count includes its share of the bonds, so a formally empty shell has one too.", "Energies are from the Fermi level, and states are counted down to −12 eV, or −17 for Sc 3d, Sn 5s and Sn 5p. A shell may have gaps between its marks, so its centre is a mean and needn't be a level. Weight in a distant band can pull a mark far out, and the centre too.", "Densities of states are of both spins, and are converged to about 5%, except beside narrow peaks and in dips. Those at the Fermi level are averaged over about 0.1 eV, so beside a steep edge they take in its tail.", "The rest of the states lies in shells that aren't named, such as most elements' outer s, or in no orbital, as between the atoms. Most metals' empty p shells aren't projected on, so their neighbours' counts and shares take in part of that weight.", "The d shell of Sc is wide enough to take in part of the neighbours' states, so its weight in the filled states and at the Fermi level can be too high.", "These states are calculated without spin–orbit coupling, which would split Sn 5p."], "values": {"filled_shells": {"Sc 3d": {"electrons_per_atom": 1.6, "centre_eV": -2.12, "lower_mark_eV": -5.8, "upper_mark_eV": -0.2}, "Rh 4d": {"electrons_per_atom": 8.5, "centre_eV": -3.08, "lower_mark_eV": -5.2, "upper_mark_eV": -1.7}, "Sn 5s": {"electrons_per_atom": 1.4, "centre_eV": -8.0, "lower_mark_eV": -10.1, "upper_mark_eV": -3.6}, "Sn 5p": {"electrons_per_atom": 2.6, "centre_eV": -3.61, "lower_mark_eV": -7.3, "upper_mark_eV": -1.1}}, "states_at_the_fermi_level_per_eV_per_atom": 0.47, "mean_states_per_eV_per_atom_in_ranges_from_the_fermi_level": {"−1.5 to 0 eV": 0.34, "−0.3 to 0 eV": 0.37, "0 to 0.3 eV": 0.48, "0 to 1.5 eV": 0.64}, "shares_at_the_fermi_level_percent": {"Rh 4d": 37, "Sn 5p": 35, "Sc 3d": 21, "Sn 5s": 3, "the rest": 4}, "states_at_the_fermi_level_per_eV_per_atom_of_its_element": {"Sc 3d": 1.07, "Rh 4d": 0.48, "Sn 5s": 0.03, "Sn 5p": 0.3}}, "structure": {"cell": {"a": 6.887, "c": 9.63}, "sites": [["Sc", "2a", 0, 0, 0], ["Rh", "8i", 0.1882, 0.1882, 0.4267], ["Sn", "4c", 0, 0.5, 0], ["Sn", "8i", 0.1582, 0.1582, 0.7091]], "relaxed_in": "r²SCAN", "starting_structure": "a calculated one from the Alexandria database"}, "ground_state": {"method": "r²SCAN", "program": "our DFT code", "energy_above_hull_meV_per_atom": 50, "magnetic_order": "none"}, "notes_on_the_results": {"notes": ["Within 1.5 eV of the Fermi level the density of states, per eV and atom and averaged over about 0.1 eV, is highest (1.19) at the upper end of that range. Within 1.5 eV of the Fermi level it is lowest (0.23) at −0.70 eV."]}, "run_times": {"this_property": ["Our DFT code, r²SCAN single point with density of states (11 atoms, 7×7×7 k-mesh, 14×14×14 k-mesh for the density of states): 61 s on 16 vCPUs (AMD EPYC)."]}}